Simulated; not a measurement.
{"formula": "C22H38F6MnN8O4P", "space_group": "P-1", "property": "band gap", "method": {"name": "HSE06, without phonons or spin–orbit coupling", "program": "dft", "known_error": "In our tests on 44 magnetic insulators of 3d metals, HSE06 missed the measured gap, mostly an edge of absorption, by 0.7 eV on average, and was usually too wide."}, "notes": ["The least direct gap is taken within one spin.", "HSE06's band edges were sought on its k-mesh, at points where the ground state's bands lie at or near their edges, and where its own levels pointed to a narrower gap. So a place that symmetry doesn't fix is usually taken from those bands, and is only rough.", "Excitations within a partly filled d shell can absorb light far below this gap.", "Coordinates of k are in the reciprocal axes of the conventional cell.", "The remaining notes are on the crystal's structure and ground state.", "r²SCAN+rVV10 can choose the wrong magnetic order, or give one to a crystal that really has none."], "caution": "The crystal's structure or ground state is in some doubt; see the notes after the results.", "structure": {"cell": {"a": 7.18, "b": 7.731, "c": 13.219, "alpha": 76.33, "beta": 77.8, "gamma": 81.37}, "sites": [["N", "2i", 0.1434, 0.784, 0.1755], ["N", "2i", 0.2119, 0.1157, 0.0253], ["N", "2i", 0.337, 0.8317, 0.2721], ["N", "2i", 0.4624, 0.136, 0.0975], ["H", "2i", 0.0311, 0.1026, 0.6339], ["H", "2i", 0.0377, 0.2957, 0.5319], ["H", "2i", 0.0504, 0.8063, 0.7741], ["H", "2i", 0.0765, 0.5355, 0.6302], ["H", "2i", 0.1103, 0.4743, 0.7624], ["H", "2i", 0.1212, 0.862, 0.4605], ["H", "2i", 0.1713, 0.3136, 0.6817], ["H", "2i", 0.1333, 0.6637, 0.8862], ["H", "2i", 0.2164, 0.4442, 0.1564], ["H", "2i", 0.2489, 0.3413, 0.8975], ["H", "2i", 0.2528, 0.4462, 0.4568], ["H", "2i", 0.2626, 0.3485, 0.2855], ["H", "2i", 0.2981, 0.7359, 0.766], ["H", "2i", 0.3248, 0.9176, 0.8652], ["H", "2i", 0.3858, 0.9202, 0.3035], ["H", "2i", 0.414, 0.5013, 0.1979], ["H", "2i", 0.3784, 0.6173, 0.4694], ["H", "2i", 0.463, 0.5018, 0.3653], ["H", "2i", 0.4381, 0.6362, 0.0149], ["Mn", "1a", 0, 0, 0], ["C", "2i", 0.0692, 0.4261, 0.7], ["C", "2i", 0.0571, 0.7968, 0.4137], ["C", "2i", 0.1348, 0.6234, 0.2638], ["C", "2i", 0.1674, 0.7749, 0.8186], ["C", "2i", 0.2149, 0.697, 0.3451], ["C", "2i", 0.2671, 0.8896, 0.1822], ["C", "2i", 0.2658, 0.47, 0.2235], ["C", "2i", 0.3005, 0.2599, 0.9662], ["C", "2i", 0.315, 0.0452, 0.1031], ["C", "2i", 0.3348, 0.5569, 0.4128], ["C", "2i", 0.4549, 0.2708, 0.0109], ["P", "1f", 0.5, 0, 0.5], ["O", "2i", 0.0848, 0.7798, 0.0861], ["O", "2i", 0.1891, 0.9306, 0.8533], ["F", "2i", 0.3499, 0.0904, 0.421], ["F", "2i", 0.3496, 0.8607, 0.5671], ["F", "2i", 0.4081, 0.1385, 0.5762]], "relaxed_in": "r²SCAN+rVV10", "starting_structure": "a measured one from the Crystallography Open Database"}, "values": {"band_gap_eV": 3.08, "gap_type": "between opposite spins", "valence_top_at": "zone-boundary point k = (0.5, 0.5, 0)", "conduction_bottom_at": "zone-boundary point k = (0.5, 0, 0.5)", "least_direct_gap_eV": 3.13, "least_direct_gap_at": "near k = (0.33, 0.33, 0)"}, "ground_state": {"method": "r²SCAN+rVV10", "program": "dft", "energy_above_hull_meV_per_atom": 227, "band_gap_eV": 1.73, "magnetic_order": "ferromagnetic", "kind_of_order_is_decided_in_this_method": false}, "notes_on_the_results": {"notes": ["The valence top is in the minority spin, and the conduction bottom in the other.", "The remaining notes are on the crystal's structure and ground state.", "Its volume ends 8% smaller than in the measured structure from which it began. The calculation leaves out thermal and zero-point expansion.", "The magnetic order is undecided, since the lowest states are too close to rank with confidence. The spins lie 7.2 Å or more apart and hardly couple, so they would be paramagnetic at all but the lowest temperatures."]}, "run_times": {"this_property": ["HSE06 single point with band energies (80 atoms, 18 k-points, bands at 7 k-points, spin-polarised): 92 s on 32 vCPUs (Intel Xeon)."]}}